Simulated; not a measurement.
{"formula": "K2Mg2O3", "space_group": "P2_1/c", "property": "electric field gradients and quadrupole couplings", "method": {"name": "r²SCAN", "program": "dft", "known_error": "In our tests on 74 crystals, 83 quadrupole couplings of various elements lay typically 10% from the measured ones, and within 25% four times in five, though small ones can be far off."}, "notes": ["The gradients are for atoms at rest. Vzz is the tensor's principal value of largest size. A coupling is the size of eQVzz/h, for the isotope's tabulated quadrupole moment Q (Stone, IAEA, INDC(NDS)-0833, 2021). A site's number counts its element's sites in the structure's order.", "The remaining notes are on the crystal's structure and ground state.", "The gap in r²SCAN is typically 20 to 30% too narrow, by our tests."], "caution": "The crystal's structure or ground state is in some doubt; see the notes after the results.", "values": {"sites": {"K": {"Vzz_1e21_V_per_m2": 4.72, "asymmetry": 0.71, "isotope": "39K", "quadrupole_coupling_size_MHz": 6.88, "highest_NQR_line_MHz": 3.72}, "Mg": {"Vzz_1e21_V_per_m2": 1.58, "asymmetry": 0.23, "Vzz_axis": "at 88° to its shortest bond (to O)", "isotope": "25Mg", "quadrupole_coupling_size_MHz": 7.59, "highest_NQR_line_MHz": 2.25}, "O1": {"Vzz_1e21_V_per_m2": 2.18, "asymmetry": 0.22, "isotope": "17O", "quadrupole_coupling_size_MHz": 1.35, "highest_NQR_line_MHz": 0.401}, "O2": {"Vzz_1e21_V_per_m2": -1.67, "asymmetry": 0.14, "isotope": "17O", "quadrupole_coupling_size_MHz": 1.03, "highest_NQR_line_MHz": 0.309}}}, "structure": {"cell": {"a": 5.864, "b": 6.195, "c": 6.315, "beta": 113.79}, "sites": [["K", "4e", 0.1794, 0.1286, 0.4275], ["Mg", "4e", 0.3371, 0.6071, 0.576], ["O", "2a", 0, 0, 0], ["O", "4e", 0.4171, 0.6427, 0.2948]], "relaxed_in": "r²SCAN", "starting_structure": "a calculated one from the Materials Project"}, "ground_state": {"method": "r²SCAN", "program": "dft", "energy_above_hull_meV_per_atom": 23, "magnetic_order": "none"}, "notes_on_the_results": {"notes": ["The remaining notes are on the crystal's structure and ground state.", "Learned potentials relaxed some other structures of this formula and put them higher, and DFT didn't calculate them, so one may still be lower."]}, "run_times": {"this_property": ["r²SCAN single point with electric field gradients (14 atoms, 180 k-points): 19 s on 4 vCPUs (Intel Xeon)."]}}